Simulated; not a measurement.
{"formula": "NdAsO4", "space_group": "I4_1/a", "property": "phonon spectrum", "method": {"name": "harmonic phonons by finite displacements in r²SCAN", "program": "Our DFT code for the forces and phonopy 4.13 for the interpolation, with our own scripts for the force constants and sums", "known_error": "In our tests of r²SCAN on insulators without moments, the highest optical frequency at Γ, without any longitudinal shift, was typically 1.3% from the measured one (91 crystals) and the entropy at 298 K 1.2% (62), with nine in ten within about 6 and 4%, but one soft polar mode was 30% too low."}, "notes": ["The force constants are from frozen waves at 4 distinct wavevectors, on a superlattice that is at least 10 Å across.", "The LO–TO splitting is from Born charges and ε∞ found by perturbation theory in our DFT code with r²SCAN.", "The optical frequencies at Γ are without the shift of the longitudinal modes.", "The sums over the modes are given whether or not the crystal survives to each temperature, and leave out anharmonicity and thermal expansion.", "The sums also lack the part of the 4f electrons that are held in the core.", "An instability between the calculated wavevectors could be missed, as could a weak one to a uniform strain.", "The Debye temperature is that of a Debye spectrum with the same mean frequency, and can lie far from the usual one, which rests on the sound waves.", "The dispersion's lines are in the reciprocal axes of the conventional cell, and run from Γ up to the wave that doubles the primitive cell. A point with * is interpolated, which is least sure for the lowest branches, and can make a real mode imaginary. At ζ = 0 the longitudinal modes have their shift for that direction.", "Wavevectors q are in the reciprocal axes of the conventional cell.", "Our tests of these vibrations against measurement had no crystal with a partly filled 4f shell in the core.", "The remaining notes are on the crystal's structure and ground state.", "Nd is calculated as trivalent, with its 4f electrons held in the core, so their moment and levels are left out. Its PAW file is pslibrary's, regenerated with an added f projector that was set by agreement with VASP.", "The gap in r²SCAN is usually too narrow, but the 4f levels that are left out, above all Pr's and Tb's, can really lie inside a wide gap, and make the real one narrower still."], "structure": {"origin_choice": 2, "cell": {"a": 5.121, "c": 11.634}, "sites": [["Nd", "4a", 0, 0.25, 0.125], ["As", "4b", 0, 0.25, 0.625], ["O", "16f", 0.1351, 0.004, 0.7024]], "relaxed_in": "r²SCAN", "starting_structure": "a calculated one from the Materials Project"}, "values": {"has_imaginary_modes": false, "highest_frequency_cm-1": 890, "optical_frequencies_at_gamma_cm-1": [120, 120, 136, 152, 152, 181, 182, 182, 212, 231, 243, 243, 287, 298, 298, 311, 355, 379, 390, 390, 438, 438, 468, 469, 478, 770, 784, 784, 788, 791, 791, 825, 833], "highest_longitudinal_frequency_at_gamma_cm-1": 890, "frequencies_at_zone_boundary_cm-1": {"q = (0, 0, 1)": [80, 80, 93, 93, 144, 144, 150, 150, 176, 176, 177, 177, 234, 234, 252, 252, 294, 294, 369, 369, 397, 397, 415, 415, 440, 440, 506, 506, 782, 782, 793, 793, 818, 818, 837, 837], "q = (1/2, 1/2, 0)": [91, 91, 102, 102, 135, 135, 157, 157, 199, 199, 208, 208, 214, 214, 272, 272, 291, 291, 332, 332, 381, 381, 431, 431, 453, 453, 473, 473, 767, 767, 796, 796, 828, 828, 835, 835], "q = (1/2, 0, 1/2)": [94, 106, 107, 112, 128, 157, 158, 176, 182, 187, 196, 201, 215, 234, 242, 283, 285, 307, 332, 348, 388, 391, 406, 442, 449, 454, 480, 481, 765, 767, 791, 794, 807, 831, 831, 878]}, "dispersion_cm-1": {"(ζ, 0, 0)": {"ζ = 0": [0, 0, 0, 120, 120, 136, 152, 181, 182, 182, 196, 212, 231, 243, 266, 287, 298, 298, 311, 355, 379, 390, 438, 438, 457, 468, 469, 478, 770, 784, 788, 791, 791, 825, 833, 890], "ζ = 1/2*": [96, 97, 116, 119, 127, 150, 167, 167, 174, 188, 202, 208, 215, 233, 241, 279, 285, 299, 343, 345, 391, 392, 404, 440, 449, 454, 476, 485, 766, 767, 791, 794, 807, 830, 833, 877], "ζ = 1": [80, 80, 93, 93, 144, 144, 150, 150, 176, 176, 177, 177, 234, 234, 252, 252, 294, 294, 369, 369, 397, 397, 415, 415, 440, 440, 506, 506, 782, 782, 793, 793, 818, 818, 837, 837]}, "(ζ, ζ, 0)": {"ζ = 0": [0, 0, 0, 120, 120, 136, 152, 181, 182, 182, 196, 212, 231, 243, 266, 287, 298, 298, 311, 355, 379, 390, 438, 438, 457, 468, 469, 478, 770, 784, 788, 791, 791, 825, 833, 890], "ζ = 1/4*": [59, 75, 111, 123, 129, 134, 171, 172, 182, 186, 199, 199, 229, 246, 254, 268, 286, 310, 323, 353, 357, 410, 414, 439, 456, 464, 470, 474, 770, 774, 790, 793, 803, 830, 830, 876], "ζ = 1/2": [91, 91, 102, 102, 135, 135, 157, 157, 199, 199, 208, 208, 214, 214, 272, 272, 291, 291, 332, 332, 381, 381, 431, 431, 453, 453, 473, 473, 767, 767, 796, 796, 828, 828, 835, 835]}, "(0, 0, ζ)": {"ζ = 0": [0, 0, 0, 120, 120, 136, 152, 152, 182, 182, 211, 212, 231, 243, 243, 287, 298, 298, 355, 359, 379, 390, 390, 438, 438, 469, 478, 523, 784, 784, 788, 791, 791, 825, 833, 855], "ζ = 1/2*": [50, 50, 82, 112, 112, 148, 149, 149, 177, 177, 197, 198, 239, 240, 240, 274, 296, 296, 357, 378, 380, 394, 394, 439, 439, 448, 492, 518, 782, 782, 793, 793, 798, 828, 831, 849], "ζ = 1": [80, 80, 93, 93, 144, 144, 150, 150, 176, 176, 177, 177, 234, 234, 252, 252, 294, 294, 369, 369, 397, 397, 415, 415, 440, 440, 506, 506, 782, 782, 793, 793, 818, 818, 837, 837]}}, "density_of_states": {"bin_width_cm-1": 50, "percent_of_modes": [0, 5, 11, 14, 9, 9, 5, 6, 9, 8, 0, 0, 0, 0, 0, 11, 8, 2]}, "mean_frequency_cm-1": 388, "mean_frequency_by_element_cm-1": {"Nd": 143, "As": 333, "O": 463}, "debye_temperature_of_the_mean_frequency_K": 744, "widest_gap_cm-1": 235, "branch_groups": [{"branches": 28, "range_cm-1": [0, 523], "kinetic_energy_percent": {"O": 61, "Nd": 21, "As": 17}}, {"branches": 8, "range_cm-1": [758, 890], "kinetic_energy_percent": {"O": 86, "As": 14}}], "zero_point_energy_meV_per_atom": 72.1, "vibrational_free_energy_meV_per_atom": {"50 K": 72, "100 K": 71, "200 K": 62, "298 K": 45, "600 K": -39, "1000 K": -205}, "vibrational_entropy_J_per_K_mol_atoms": {"50 K": 1.1, "100 K": 4.7, "200 K": 12.5, "298 K": 19.1, "600 K": 33.7, "1000 K": 45.6}, "isochoric_heat_capacity_J_per_K_mol_atoms": {"50 K": 2.8, "100 K": 7.9, "200 K": 14.7, "298 K": 18.4, "600 K": 22.7, "1000 K": 24.1}, "isochoric_specific_heat_at_298_K_J_per_g_K": 0.389, "mean_on_site_force_constant_N_per_m": {"Nd": 213, "As": 755, "O": 256}, "rms_displacement_along_one_axis_at_298_K_Å": {"Nd": 0.065, "As": 0.06, "O": 0.083}, "rms_displacement_along_one_axis_at_0_K_Å": {"Nd": 0.031, "As": 0.033, "O": 0.056}, "rms_displacement_by_axis_at_298_K_Å": {"Nd": {"c": 0.061, "perpendicular to c": 0.067}, "As": {"c": 0.064, "perpendicular to c": 0.058}, "O": {"c": 0.083, "perpendicular to c": 0.083}}}, "ground_state": {"method": "r²SCAN", "program": "our DFT code", "energy_above_hull_meV_per_atom": 0, "magnetic_order_without_4f_moments": "none"}, "notes_on_the_results": {"notes": ["The zone's boundary is listed only where a wave doubles the cell. The softest mode there has 73% of its kinetic energy on Nd, 15% on As and 12% on O, and moves the atoms mostly perpendicular to c. Nd moves furthest."]}, "run_times": {"this_property": ["Our DFT code, r²SCAN single point, 43 runs: from 13 s (12 atoms, 72 k-points) to 54 s (24 atoms, 36 k-points) on 4 vCPUs (AMD EPYC), summing to 27 min.", "Our DFT code, r²SCAN DFPT permittivity and Born charges with their ground state (12 atoms, 75 k-points, 144-point k-mesh for the field's response in a reduced basis, 384-point k-mesh for the sum of the electric susceptibility): 6.0 min on 4 vCPUs (Intel Xeon Platinum 8375C).", "phonopy, phonon spectrum and thermal properties from given force constants (12 atoms): 5 s on 4 vCPUs (AMD EPYC).", "phonopy, phonon density of states from given force constants (12 atoms): 3 s on 4 vCPUs (AMD EPYC).", "phonopy, phonon dispersion from given force constants (12 atoms): 2 s on 4 vCPUs (AMD EPYC).", "Together these used 2.2 vCPU-hours."]}}